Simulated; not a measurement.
{"formula": "Ba2CrTaO6", "space_group": "P6_3/mmc", "property": "band gap", "method": {"name": "HSE06, without phonons or spin–orbit coupling, but for the values that name the coupling", "program": "dft", "known_error": "In our tests on 44 magnetic insulators of 3d metals, HSE06 missed the measured gap, mostly an edge of absorption, by 0.7 eV on average, and was usually too wide."}, "notes": ["Whether the gap is direct is judged in the zone of the magnetic cell, which is twice as large as the crystal's primitive cell and folds its bands.", "Excitations within a partly filled d shell can absorb light far below this gap.", "That is with the moments along c, and is only an estimate, since a magnet's band edges may be other states in the two methods.", "The remaining notes are on the crystal's structure and ground state.", "r²SCAN+U can choose the wrong magnetic order, or give one to a crystal that really has none."], "structure": {"cell": {"a": 5.749, "c": 18.85}, "sites": [["Ba", "2a", 0, 0, 0], ["Ba", "2c", "1/3", "2/3", 0.25], ["Ba", "4f", "1/3", "2/3", 0.6416], ["Cr", "4e", 0, 0, 0.1829], ["Ta", "4f", "1/3", "2/3", 0.064], ["O", "6g", 0.5, 0, 0], ["O", "6h", 0.8496, 0.6992, 0.25], ["O", "12k", 0.1699, 0.3398, 0.1209]], "relaxed_in": "r²SCAN+U (U = 1 eV on Cr)", "starting_structure": "a calculated one from the Materials Project"}, "values": {"band_gap_eV": 3.87, "gap_type": "indirect", "least_direct_gap_eV": 3.92, "band_gap_with_spin_orbit_eV": 3.8, "sizes_of_the_largest_moments_within_atomic_spheres_μB": {"Cr": 2.39}}, "ground_state": {"method": "r²SCAN+U", "program": "dft", "energy_above_hull_meV_per_atom": 0, "band_gap_eV": 2.71, "band_gap_with_spin_orbit_eV": 2.65, "magnetic_order": "antiferromagnetic"}, "notes_on_the_results": {"notes": ["The gap with spin–orbit coupling is HSE06's, less the 0.07 eV that the coupling takes from the gap in r²SCAN+U on this structure."]}, "run_times": {"this_property": ["HSE06 single point with band energies (80 atoms, 6 k-points, bands at 3 k-points, spin-polarised): 2.1 min on 32 vCPUs (AMD EPYC)."]}}